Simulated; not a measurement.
{"formula": "Sr2MnTiO6", "space_group": "Fm-3m", "property": "effective masses", "method": {"name": "r²SCAN+U without spin–orbit coupling or phonons, as the bare bands' conductivity masses, averaged over each edge's carriers at 300 K", "program": "The DFT code and BoltzTraP2 26.3.1", "known_error": "We have no test on magnets, whose masses depend strongly on the functional and the U."}, "notes": ["The distance to the next band is the least at one k-point, among the states within 0.1 eV of the edge.", "The masses are averaged over magnetic domains.", "The moments are held in their order, which a real crystal may have lost at 300 K. Another order, even of nearly the same energy, can halve or double a heavy mass.", "These masses can depend strongly on the U, and with the same U two codes differed by a quarter in one of our tests. Real carriers in such a crystal may hop as small polarons, which are left out.", "The remaining notes are on the crystal's structure and ground state.", "In our tests on oxides, the gap in r²SCAN with a U missed measured ones by 0.5 eV on average, and was about as often too wide as too narrow.", "r²SCAN+U can choose the wrong magnetic order, or give one to a crystal that really has none."], "caution": "The crystal's structure or ground state is in some doubt; see the notes after the results.", "structure": {"cell": {"a": 7.702}, "sites": [["Sr", "8c", 0.25, 0.25, 0.25], ["Mn", "4a", 0, 0, 0], ["Ti", "4b", 0.5, 0.5, 0.5], ["O", "24e", 0.2465, 0, 0]], "relaxed_in": "r²SCAN+U (U = 1.7 eV on Mn and 1.4 eV on Ti)", "starting_structure": "a calculated one from the Materials Project"}, "values": {"electron_mass_mₑ": 0.5, "electron_density_of_states_mass_mₑ": 1.5, "effective_density_of_conduction_states_at_300_K_per_cm3": 4.4e+19, "distance_to_the_next_conduction_band_of_its_spin_eV": 0.16, "hole_mass_mₑ": 1.8, "hole_density_of_states_mass_mₑ": 3.6, "effective_density_of_valence_states_at_300_K_per_cm3": 1.7e+20, "distance_to_the_next_valence_band_of_its_spin_eV": 0.0}, "ground_state": {"method": "r²SCAN+U", "program": "dft", "energy_above_hull_meV_per_atom": 0, "magnetic_order": "antiferromagnetic"}, "notes_on_the_results": {"notes": ["The magnetic cell is twice as large as the crystal's primitive cell. That folds the bands, so the next band can be the same one, brought from another wavevector.", "The remaining notes are on the crystal's structure and ground state.", "In rougher runs, whose k-points may differ, another magnetic order has nearly the lowest one's energy, and a gap in r²SCAN+U that is about 0.5 eV wider."]}, "run_times": {"this_property": ["r²SCAN+U single point with band energies, 6 runs (20 atoms, 216 k-points, spin-polarised): from 16 s (bands at 32 k-points) to 47 s (bands at 244 k-points) on 16 vCPUs (AMD EPYC), summing to 3.2 min.", "BoltzTraP2, band interpolation and Boltzmann transport (20 atoms, 18 bands, 658 irreducible k-points): 19 s on 4 vCPUs (AMD EPYC).", "Together these used 53 vCPU-minutes."]}}